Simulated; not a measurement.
{"formula": "Zn2PN3", "space_group": "Cmc2_1", "property": "an insulator's gap by self-consistent GW, with excitons in the screening", "method": {"name": "QSGW with the vertex, starting from the crystal as relaxed in r²SCAN", "program": "VASP 6.6.1; our DFT code", "as_run": ["QSGW with the vertex, by VASP on top of our DFT code's G₀W₀, on the structure that r²SCAN relaxed in our DFT code, without spin–orbit coupling or phonons. Starting from HSE06, the levels and orbitals are iterated in both G and the screening, first plainly and then with the attraction between electrons and holes in the screening."], "by_quantity": ["band gap, least direct gap: QSGW with the vertex"], "in_general": "Quasiparticle self-consistent GW, with a vertex that adds the attraction between electrons and holes to its screening, and so removes most of plain QSGW's excess. A like method missed measured gaps by 0.3 eV on average over 101 crystals (Großmann and colleagues, 2025). Spin–orbit coupling and phonons, which both narrow gaps, are left out. Our DFT code calculates the first step and VASP the further cycles. Our own scripts extrapolate the first step in plane waves and k-points, add the cycles' change, corrected for their coarse mesh, and interpolate onto denser bands.", "caveats": ["The vertex's step is from 8 k-points, with 44 filled bands and 28 empty ones. The numerical error is about ±0.24 eV, its largest part from the vertex's bands and cycles."]}, "notes": ["QSGW with the vertex, by VASP on top of our DFT code's G₀W₀, on the structure that r²SCAN relaxed in our DFT code, without spin–orbit coupling or phonons. Starting from HSE06, the levels and orbitals are iterated in both G and the screening, first plainly and then with the attraction between electrons and holes in the screening.", "The attraction between electrons and holes makes the electrons screen more strongly, and that is what narrows the gap."], "values": {"band_gap_by_QSGW_with_the_vertex_in_eV": 4.83, "least_direct_gap_by_QSGW_with_the_vertex_in_eV": 5.66}, "structure": {"cell": {"a": 9.329, "b": 5.448, "c": 4.931}, "sites": [["Zn", "8b", 0.165, 0.1593, 0], ["P", "4a", 0, 0.3401, 0.4871], ["N", "4a", 0, 0.3811, 0.8335], ["N", "8b", 0.1445, 0.1958, 0.4043]], "relaxed_in": "r²SCAN", "starting_structure": "a calculated one from the Materials Project"}, "notes_on_the_results": {"notes": ["Band gap by QSGW with the vertex: 4.83 eV, indirect, from a point near k = (0, 0.66, 0) to Γ. The least direct gap is 5.66 eV, at Γ. Here k is in the reciprocal axes of the conventional cell.", "Between the two edge states HSE06 gives a gap of 4.17 eV, one step of GW from it gives 4.78, QSGW gives 5.22 and QSGW with the vertex gives 4.83."], "on_the_method": {"uncertainty_of_the_calculation": {"band gap": "0.24 eV"}}}, "run_times": {"this_calculation": ["Our DFT code, G₀W₀@HSE06 quasiparticle energies with their ground state (12 atoms, 32 k-points, 329 bands, 100 eV screening cutoff): 72 s on 4 vCPUs (Intel Xeon).", "Our DFT code, G₀W₀@HSE06 quasiparticle energies with their ground state (12 atoms, 64 k-points, 329 bands, 100 eV screening cutoff): 27 s on 16 vCPUs (AMD EPYC).", "Our DFT code, G₀W₀@r²SCAN quasiparticle energies with their ground state, 3 runs (12 atoms, 2×2×2 k-mesh): from 5 s (329 bands, 100 eV screening cutoff) to 13 s (663 bands, 165 eV screening cutoff) on 4 vCPUs (AMD EPYC), summing to 26 s.", "Our DFT code, G₀W₀@r²SCAN quasiparticle energies with their ground state (12 atoms, 2×2×2 k-mesh, 1,253 bands, 260 eV screening cutoff): 32 s on 16 vCPUs (AMD EPYC).", "Our DFT code, r²SCAN single point with band energies (12 atoms, 72 k-points, bands at 13 k-points): 7 s on 4 vCPUs (Intel Xeon 6975P-C)."]}}